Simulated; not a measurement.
{"formula": "Sr3YFe2O9", "space_group": "P-3m1", "property": "orbital make-up of the electronic states", "method": {"name": "r²SCAN+U (U = 2.5 eV on Fe), with Löwdin's projections of the states", "program": "our DFT code", "known_error": "In our tests on eleven compounds of Cr to Ni, VASP's U, which acts on other orbitals than our DFT code's, gave the d states 1 to 9 points more of the valence edge, in one made the lowest empty state another band's, and moved the d states' centre up by up to 0.4 eV and the anion's p down by up to 0.6 in the five where those were compared, while another choice of orbitals often changes a share by 10 to 60% of itself."}, "notes": ["Our DFT code projects the states on free atoms' orbitals, made orthogonal by Löwdin's method, and our own script averages over energy, so counts and shares are approximate.", "A shell's centre is the mean energy of the middle 80% of its filled states, over all its element's atoms, and its marks are the means around their 10% and 90% points. Its count includes its share of the bonds, so a formally empty shell has one too.", "What a shell has below the lowest energy that is counted, as in the 2s bands of N, O and F, is left out, so its count can be short.", "Energies are from the Fermi level, and states are counted down to −12 eV. A shell may have gaps between its marks, so its centre is a mean and needn't be a level. Weight in a distant band can pull a mark far out, and the centre too.", "The U lowers the filled states of the shell that it acts on and raises the empty ones, so these figures depend on its size.", "Densities of states are of both spins, and are converged to about 5%, except beside narrow peaks and in dips. Those at the Fermi level are averaged over about 0.1 eV, so beside a steep edge they take in its tail.", "The rest of the states lies in shells that aren't named, such as most elements' outer s, or in no orbital, as between the atoms. Most metals' empty p shells aren't projected on, so their neighbours' counts and shares take in part of that weight.", "The empty d shell of Sr is projected on for the shares, and not for the counts.", "The d shells of Sr and Y are wide enough to take in part of the neighbours' states, so their weight in the filled states and at the Fermi level can be too high.", "The remaining notes are on the crystal's structure and ground state.", "r²SCAN+U can choose the wrong magnetic order, or give one to a crystal that really has none."], "caution": "The crystal's structure or ground state is in some doubt; see the notes after the results.", "values": {"filled_shells": {"Y 4d": {"electrons_per_atom": 1.4, "centre_eV": -3.11, "lower_mark_eV": -5.0, "upper_mark_eV": -1.4}, "Fe 3d": {"electrons_per_atom": 5.6, "centre_eV": -5.91, "lower_mark_eV": -7.0, "upper_mark_eV": -2.5}, "O 2p": {"electrons_per_atom": 5.0, "centre_eV": -2.42, "lower_mark_eV": -4.9, "upper_mark_eV": -0.8}}, "states_at_the_fermi_level_per_eV_per_atom": 0.14, "mean_states_per_eV_per_atom_in_ranges_from_the_fermi_level": {"−1.5 to 0 eV": 0.67, "−0.3 to 0 eV": 0.2, "0 to 0.3 eV": 0.14, "0 to 1.5 eV": 0.093}, "shares_at_the_fermi_level_percent": {"O 2p": 69, "Fe 3d": 22, "Y 4d": 2, "the rest": 7}, "states_at_the_fermi_level_per_eV_per_atom_of_its_element": {"Sr 4d": 0.003, "Y 4d": 0.044, "Fe 3d": 0.22, "O 2p": 0.16}}, "structure": {"cell": {"a": 5.587, "c": 6.997}, "sites": [["Sr", "1a", 0, 0, 0], ["Sr", "2d", "1/3", "2/3", 0.3046], ["Y", "1b", 0, 0, 0.5], ["Fe", "2d", "1/3", "2/3", 0.8387], ["O", "3e", 0.5, 0, 0], ["O", "6i", 0.1764, 0.8236, 0.6897]], "relaxed_in": "r²SCAN+U (U = 2.5 eV on Fe)", "starting_structure": "a calculated one from the Alexandria database"}, "ground_state": {"method": "r²SCAN+U", "program": "our DFT code", "energy_above_hull_meV_per_atom": 77, "magnetic_order": "ferromagnetic"}, "notes_on_the_results": {"notes": ["Within 1.5 eV of the Fermi level the density of states, per eV and atom and averaged over about 0.1 eV, is highest (1.27) at the lower end of that range. Within 1.5 eV of the Fermi level it is lowest (0.029) at +0.65 eV.", "The remaining notes are on the crystal's structure and ground state.", "The Fe ions lie on a symmetry axis and, by a rough count from the net moment, may have their d level partly filled, and no run started from a Jahn–Teller distortion that alternates from ion to ion. So r²SCAN+U could have missed a gap that needs such a distortion, or an order of the orbitals or charges.", "The electrons with a U may settle in several states, and this is the lowest that a search found in this cell.", "The crystal comes out as a metal with its U, which suits insulators: a U favours moments, and an order of charges or orbitals that would open a gap can be missed."]}, "run_times": {"this_property": ["Our DFT code, r²SCAN+U single point with density of states, 2 runs (15 atoms, 320 k-points, 1,960-point k-mesh for the density of states, spin-polarised): 52 to 54 s each on 16 vCPUs (AMD EPYC).", "Of these, the runs added for the analysis of the shells (methods run: r²SCAN+U) used 14 vCPU-minutes.", "Of these, the runs added for the analysis of the Fermi level (methods run: r²SCAN+U) used 14 vCPU-minutes.", "A calculation may also rest on runs that weren't added for it."]}}